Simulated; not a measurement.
{"formula": "KB6", "space_group": "Pm-3m", "property": "relaxed structure and ground state", "method": {"name": "revPBE+D3", "program": "dft", "in_general": "The crystal is relaxed with density functional theory in a plane-wave PAW code, using revPBE+D3, with spin. That is revPBE, a GGA functional, with the D3(BJ) correction for dispersion forces. DFT starts from a learned potential's guess (PET-MAD or PET-OMat) where that lies near the starting structure, and from the starting structure too where the guess goes far. A few collinear magnetic orders are tried wherever a moment survives, and the relaxation keeps the starting symmetry unless such an order lowers it. All this is at 0 K, for perfectly ordered crystals, without zero-point energy, spin–orbit coupling or a Hubbard U."}, "structure": {"cell": {"a": 4.191}, "sites": [["K", "1a", 0, 0, 0], ["B", "6f", 0.1986, 0.5, 0.5]], "relaxed_in": "revPBE+D3", "starting_structure": "a calculated one from the Materials Project", "before_relaxation": {"space_group": "Pm-3m", "cell": {"a": 4.212}, "sites": [["K", "1a", 0, 0, 0], ["B", "6f", 0.1989, 0.5, 0.5]]}}, "values": {"volume_Å3_per_atom": 10.51, "density_g_per_cm3": 2.35, "formation_energy_eV_per_atom": -0.018, "band_gap_eV": 0.0, "magnetic_order": "none"}, "notes_on_the_results": {"notes": ["Relaxed KB₆: space group Pm-3m, 7 atoms in the primitive cell, 10.51 Å³ per atom, 2.35 g/cm³", "Neighbours: K has 24 B at 3.08 Å. B has 5 B (1 at 1.66 and 4 at 1.79 Å) and 4 K at 3.08 Å.", "Formation energy: −0.018 eV per atom, from bcc K (space group Im-3m) and α-rhombohedral B (space group R-3m).", "Magnetism: no moments survive from a start with parallel spins.", "Band gap (revPBE+D3): none, so it is a metal. The density of states at the Fermi level, averaged over about 0.1 eV, is 0.19 per eV per atom."]}, "run_times": {"this_calculation": ["revPBE+D3 single point, 4 runs (7 atoms): from 4 s (128 k-points, spin-polarised) to 5 s (1,372 k-points) on 4 vCPUs (AMD EPYC), summing to 17 s.", "revPBE+D3 relaxation (7 atoms, 500 k-points, 6 steps): 5 s on 4 vCPUs (AMD EPYC).", "revPBE+D3 single point with band energies (7 atoms, 686 k-points, bands at 118 k-points): 4 s on 4 vCPUs (AMD EPYC).", "s-dftd3, D3 dispersion energies at several volumes (7 atoms): 1 s on 4 vCPUs (Intel Xeon).", "Together these used 1.8 vCPU-minutes."]}}